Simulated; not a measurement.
{"formula": "TaSiAs", "space_group": "P4/nmm", "property": "Seebeck coefficient against doping and temperature", "of": {"carriers": "electrons"}, "method": {"name": "Boltzmann equation at a constant relaxation time, on r²SCAN's bands with spin–orbit coupling", "program": "The DFT code and BoltzTraP2 26.3.1", "known_error": "In our tests on six undoped semimetals at 300 K, it had the wrong sign in four, and missed the measured coefficients by 9 to 177 μV/K. In later tests with the DFT code on ScAs and WSi₂, whose bands overlap by over 1 eV, it had the right signs, and missed their small coefficients by up to 7 μV/K. Our only test on a doped crystal whose bands overlap by over 0.1 eV in r²SCAN was Cu₃SbSe₄, which is really a semiconductor, and there it missed measured coefficients by up to 340 μV/K."}, "notes": ["BoltzTraP2 interpolated the bands from 682 k-points that symmetry leaves distinct, and misses further points near the edges by about 6 meV.", "Each mass is that of one parabolic band with as many electrons and the same conductivity or Seebeck coefficient. Those are of the electrons alone, and count the undoped crystal's own among them.", "The values without an axis are for grains of all orientations side by side.", "While one sign of carrier conducts, the coefficient depends on how the relaxation time changes with energy, and not on its length. The second set of values has scattering in proportion to the density of states, which in doped crystals missed measurements by more, nearly always falling short, and sometimes had the wrong sign. Among undoped semimetals it had the measured sign in CoSi, NbP, NbAs, TaAs and ScAs, but on r²SCAN's bands not in Fe₂VAl.", "Doping only moves the Fermi level in the static crystal's bands, which is crude at 10²¹ per cm³. Phonon drag and polarons are left out, and whether the crystal can be so doped or so heated isn't calculated."], "caution": "Some of these results are doubtful; see the notes after them.", "values": {"net_doping_per_cm3": [1e+18, 1e+19, 1e+20, 1e+21], "seebeck_coefficient_microvolt_per_K": {"300 K": [4, 4, 2, -22], "600 K": [0, -1, -2, -18], "900 K": [0, 0, -2, -13]}, "seebeck_coefficient_with_scattering_by_density_of_states_microvolt_per_K": {"300 K": [-3, -3, -6, -20], "600 K": [-4, -5, -6, -19], "900 K": [-2, -2, -4, -16]}, "seebeck_coefficient_by_axis_microvolt_per_K": {"a": {"300 K": [17, 17, 14, -24], "600 K": [14, 14, 11, -14], "900 K": [14, 14, 12, -8]}, "c": {"300 K": [-18, -18, -19, -19], "600 K": [-28, -28, -28, -23], "900 K": [-29, -29, -29, -22]}}, "conductivity_over_relaxation_time_1e18_per_ohm_m_s": {"300 K": [100, 100, 100, 110], "600 K": [110, 110, 110, 120], "900 K": [120, 120, 120, 120]}, "conductivity_over_relaxation_time_by_axis_1e18_per_ohm_m_s": {"a": {"300 K": [96, 96, 94, 99], "600 K": [110, 110, 110, 110], "900 K": [120, 120, 120, 120]}, "c": {"300 K": [110, 110, 110, 140], "600 K": [120, 120, 120, 130], "900 K": [120, 120, 120, 130]}}, "undoped_seebeck_coefficient_microvolt_per_K": {"300 K": 4, "600 K": 0, "900 K": 0}, "undoped_seebeck_coefficient_with_scattering_by_density_of_states_microvolt_per_K": {"300 K": -3, "600 K": -4, "900 K": -2}, "undoped_seebeck_coefficient_by_axis_microvolt_per_K": {"a": {"300 K": 17, "600 K": 14, "900 K": 14}, "c": {"300 K": -18, "600 K": -28, "900 K": -29}}, "undoped_conductivity_over_relaxation_time_1e18_per_ohm_m_s": {"300 K": 100, "600 K": 110, "900 K": 120}, "undoped_conductivity_over_relaxation_time_by_axis_1e18_per_ohm_m_s": {"a": {"300 K": 96, "600 K": 110, "900 K": 120}, "c": {"300 K": 110, "600 K": 120, "900 K": 120}}, "undoped_carriers_of_each_sign_per_cm3": {"300 K": 6e+20, "600 K": 7.7e+20, "900 K": 9.8e+20}, "fermi_level_above_the_conduction_band_bottom_eV": {"300 K": [0.31, 0.31, 0.31, 0.38], "600 K": [0.31, 0.31, 0.32, 0.38], "900 K": [0.31, 0.31, 0.32, 0.38]}, "conductivity_mass_in_electron_masses": {"300 K": [0.27, 0.27, 0.28, 0.34], "600 K": [0.32, 0.32, 0.33, 0.4], "900 K": [0.4, 0.4, 0.4, 0.47]}, "seebeck_mass_in_electron_masses": {"300 K": [1.2, 1.2, 1.3, 1.5], "600 K": [1.2, 1.2, 1.2, 1.2], "900 K": [1.2, 1.2, 1.2, 1.1]}, "highest_power_factor_over_relaxation_time_1e10_W_per_m_K2_s": {"300 K": 5.5, "600 K": 3.7, "900 K": 2.0}, "doping_at_that_power_factor_per_cm3": {"300 K": 1e+21, "600 K": 1e+21, "900 K": 1e+21}, "seebeck_coefficient_at_that_power_factor_microvolt_per_K": {"300 K": -22, "600 K": -18, "900 K": -13}, "overlap_of_these_bands_eV": 0.74}, "structure": {"origin_choice": 2, "cell": {"a": 3.502, "c": 7.869}, "sites": [["Ta", "2c", 0.25, 0.25, 0.2546], ["Si", "2a", 0.75, 0.25, 0], ["As", "2c", 0.25, 0.25, 0.6126]], "relaxed_in": "r²SCAN", "starting_structure": "a measured one from the Crystallography Open Database"}, "ground_state": {"method": "r²SCAN", "program": "dft", "energy_above_hull_meV_per_atom": 0, "magnetic_order": "none"}, "notes_on_the_results": {"notes": ["The undoped crystal's own electrons and holes change the coefficient by 10 μV/K or more up to 10²¹ per cm³ at 300 K, up to 10²¹ at 600 K and up to 10²¹ at 900 K, and the second set's often at heavier doping and lower temperature too. Those values, of which some even have their sign reversed, hang on the overlap, and on giving electrons and holes the same relaxation time. r²SCAN can close a real gap. HSE06 gives these bands no gap.", "The bands have an overlap of 0.74 eV, against an overlap of 0.62 eV without spin–orbit coupling. A narrow gap or an overlap can change much with the method, and these results with it.", "Within 0.3 eV of their bottom, the conduction bands have minima at a point near k = (0.19, 0.18, 0) (4 valleys) and at a point near k = (0.08, 0.08, 0.25) (8 valleys, 0.22 eV higher). Here k is in the reciprocal axes of the conventional cell. Valleys with a barrier of under 15 meV between them count as one.", "If the real crystal has a gap, even HSE06 may leave it too narrow or closed, since the structure was relaxed without one, which can move the bonds that set it.", "The undoped values hang on the overlap, and the coefficient above all on the assumption that electrons and holes have the same relaxation time. At 300 K the two sets disagree even in its sign, so the bands alone don't settle it.", "The highest power factor is sought among the dopings of 10¹⁷ to 10²¹ per cm³ that give the coefficient the carriers' own sign, and leave the Fermi level within 0.5 eV of the overlap. At 300, 600 and 900 K it is still rising at one of those limits. At 300, 600 and 900 K its coefficient is under 100 μV/K in size, so the carriers' own conduction of heat would leave a poor thermoelectric."]}, "run_times": {"this_property": ["r²SCAN+SOC single point with band energies, 4 runs (6 atoms, 576 k-points): from 10 s (bands at 50 k-points) to 21 s (bands at 268 k-points) on 16 vCPUs (AMD EPYC), summing to 67 s.", "BoltzTraP2, band interpolation and Boltzmann transport (6 atoms, 7 bands, 682 irreducible k-points): 28 s on 4 vCPUs (AMD EPYC).", "BoltzTraP2, band interpolation and search for valleys (6 atoms, 7 bands, 682 irreducible k-points): 23 s on 4 vCPUs (AMD EPYC).", "Together these used 21 vCPU-minutes."]}}